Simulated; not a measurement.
{"formula": "NaMgF3", "space_group": "Pnma", "property": "the elastic constants, and the bulk, shear and Young's moduli", "method": {"name": "small strains, starting from the crystal as relaxed in revTPSS", "program": "VASP 6.6.1", "run_in": "revTPSS", "as_run": ["VASP strained the relaxed crystal, in revTPSS."], "in_general": "The cell is strained slightly along each independent direction, its atoms are relaxed, and the elastic constants are read from the stresses, in the ground state's own method and magnetic order. The moduli are Hill's means for a dense polycrystal at 0 K. They say how a perfect crystal gives at first, and nothing of when it yields or breaks. Our DFT code, VASP or ABINIT gives the forces and stresses, and our own scripts fit the constants to them. Outside our DFT code they also relax the atoms, and they correct VASP's stress for its cutoff."}, "notes": ["VASP strained the relaxed crystal, in revTPSS."], "values": {"bulk_modulus_in_GPa": 70, "shear_modulus_in_GPa": 44, "Young's_modulus_in_GPa": 108}, "structure": {"cell": {"a": 5.526, "b": 7.705, "c": 5.383}, "sites": [["Na", "4c", 0.0485, 0.25, 0.4878], ["Mg", "4a", 0, 0, 0], ["F", "4c", 0.4713, 0.25, 0.59], ["F", "8d", 0.205, 0.5471, 0.7025]], "relaxed_in": "revTPSS", "starting_structure": "a measured one from the Crystallography Open Database"}, "notes_on_the_results": {"notes": ["Elastic constants in GPa (atoms relaxed under strains of about 1%, x along a and y in the plane of a and b): C₁₁ = 133, C₁₂ = 38.5, C₁₃ = 47.5, C₂₂ = 132, C₂₃ = 34.3, C₃₃ = 121, C₄₄ = 40.0, C₅₅ = 46.4, C₆₆ = 44.6.", "A polycrystal, by Hill's mean: bulk modulus 69.5 GPa, shear modulus 43.7 GPa, Young's modulus 108 GPa, Poisson's ratio 0.24."]}, "run_times": {"this_calculation": ["The learned potential PET-OMat, finite-difference Hessian to precondition DFT's relaxation, 7 runs (20 atoms): 7 to 14 s each on 4 vCPUs (AMD EPYC), summing to 81 s.", "VASP, revTPSS relaxation in a fixed cell for the elastic constants, 7 runs (20 atoms, 90 k-points): from 3.5 min (2 steps) to 10 min (3 steps) on 16 vCPUs, summing to 41 min.", "Together these used 11 vCPU-hours."]}}